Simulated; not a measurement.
{"formula": "PdGeS3", "space_group": "C2/m", "property": "point defect", "of": {"defect": "interstitial S"}, "method": {"name": "HSE06 supercell at one k-point, with the atoms held where r²SCAN+rVV10 left them after a search in PBEsol, and corrected for its size", "program": "VASP 6.6.1, with our DFT code for the band gap and the permittivities, and pydefect 0.10.1 for the correction", "known_error": "This sort of defect wasn't checked systematically, but donors' levels deeper than 0.1 eV were 0.3 eV from measured ones on average, and anion vacancies' 0.5 eV."}, "notes": ["Charges from +2 to −2 were calculated, in a supercell of 50 atoms whose images lie 9.9 Å apart. There, at one mean-value k-point, away from Γ, VASP relaxed 16 defect structures with PBEsol, and then, with r²SCAN+rVV10, the best at each charge that the defect held. A relaxation stops, often at its first step in the second functional, once it is predicted to gain under 4 meV more in the first or 8 meV in the second, and that gain is counted. One that runs out of steps may have up to 50 meV left. The size correction (after Kumagai and Oba) uses a static permittivity of 5.9 to 11.2 by axis.", "Only its likeliest places were calculated, so a lower one may have been missed. Only the nearest neighbours are listed, so longer bonds may be left out.", "The remaining notes are on the crystal's structure and ground state.", "The gap in r²SCAN+rVV10 is typically 20 to 30% too narrow, by our tests."], "caution": "Some of these results are doubtful; see the notes after them.", "structure": {"cell": {"a": 14.185, "b": 3.462, "c": 9.102, "beta": 106.76}, "sites": [["Pd", "4i", 0.1137, 0, 0.4724], ["Ge", "4i", 0.4145, 0, 0.1917], ["S", "4i", 0.1289, 0, 0.9679], ["S", "4i", 0.3227, 0, 0.3543], ["S", "4i", 0.4221, 0, 0.7073]], "relaxed_in": "r²SCAN+rVV10", "starting_structure": "a calculated one from the Materials Project"}, "values": {"host_band_gap_eV": 2.23, "stable_charges": [2, 0], "further_charges_may_be_stable": true, "transition_levels": [{"charges": "+2/0", "above_valence_band_eV": 0.16, "below_conduction_band_eV": 2.06}]}, "ground_state": {"method": "r²SCAN+rVV10", "program": "our DFT code", "energy_above_hull_meV_per_atom": 0, "magnetic_order": "none"}, "notes_on_the_results": {"notes": ["VASP then ran HSE06 on five of the defect's structures and on the perfect cell, with the atoms held. Those are the states that were stable in r²SCAN or might become so, and the hybrid hasn't tested any other charge. The valence-band top is the perfect cell's highest level, moved by r²SCAN's step from its k-point to the true top, and the gap of 2.2 eV is HSE06's by our DFT code.", "As the Fermi level rises through the gap, the defect's charge goes from +2 to 0. (+2/0) lies 0.16 eV above the valence-band top and 2.06 eV below the conduction-band bottom. It takes more than one electron at once, but there the charge +1 lies 0.03 eV higher, so near that a negative U isn't shown. No negative state was found to be stable in the gap (though the crossing (0/−2) lies only 0.23 eV inside the conduction band).", "Counting from the valence-band top, the study from r²SCAN+rVV10's energies, in the same gap, has (+2/0) at 0.31 eV; (0/−2) at 2.10 eV.", "At a charge of 0, it has 1 S at 2.05 Å and 1 Ge at 2.22 Å, and one S atom has moved 1.0 Å away from it. At a charge of +2, it has 1 S at 2.00 Å.", "That near the valence-band top, and at so high a charge, (+2/0) may not lie in the gap at all, given the error of the correction for the cell's size."]}, "run_times": {"this_property": ["Our DFT code, r²SCAN single point, 2 runs (10 atoms): 12 s (60 k-points) and 22 s (225 k-points) on 4 vCPUs (AMD EPYC).", "Our DFT code, r²SCAN single point with band energies (10 atoms, 60 k-points, bands at 104 k-points): 7 s on 16 vCPUs (AMD EPYC).", "Our DFT code, r²SCAN single point with band energies, 3 runs (10 atoms): from 9 s (96 k-points, bands at 4 k-points) to 12 s (60 k-points, bands at 52 k-points) on 4 vCPUs (AMD EPYC), summing to 33 s.", "Our DFT code, HSE06 single point with band energies (10 atoms, 81 k-points, bands at 5 k-points): 1.8 min on 16 vCPUs (AMD EPYC).", "Our DFT code, r²SCAN DFPT Γ-point phonons, permittivity and Born charges with their ground state (10 atoms, 81 k-points, 192-point k-mesh for the density and further k-points of its own for the field's response): 65 s on 16 vCPUs (AMD EPYC).", "pydefect, finite-size charge corrections, 25 runs: 2 to 6 s each on 4 vCPUs, summing to 78 s.", "Its runs, timed or not, include those on the perfect crystal, and the semilocal search for the defect's structures."]}}